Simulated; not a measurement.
{"formula": "KHC3O2", "space_group": "P2_1/c", "property": "Seebeck coefficient against doping and temperature", "of": {"carriers": "holes"}, "method": {"name": "Boltzmann equation at a constant relaxation time, on HSE06's bands with spin–orbit coupling, as our own script fitted them to its levels and r²SCAN's", "program": "The DFT code and BoltzTraP2 26.3.1", "known_error": "In our only tests with gaps over 1 eV in r²SCAN, on three oxides and TiCoSb, whose gaps reach 2.2 eV, it fell short of all 14 measured coefficients, typically by a third. Our checks add no k-points between the lines that a note describes, so a value can occasionally be off by several times what they show, above all where many bands cross near an edge, as in a supercell."}, "notes": ["Each mass is that of one parabolic band with as many holes and the same conductivity or Seebeck coefficient.", "The values without an axis are for grains of all orientations side by side. In so low a symmetry the axes are the conductivity's principal ones, which are found anew at each doping and temperature.", "While one sign of carrier conducts, the coefficient depends on how the relaxation time changes with energy, and not on its length. The second set of values has scattering in proportion to the density of states, which in doped crystals missed measurements by more, nearly always falling short, and sometimes had the wrong sign.", "Doping only moves the Fermi level in the static crystal's bands, which is crude at 10²¹ per cm³. Phonon drag and polarons are left out, and whether the crystal can be so doped or so heated isn't calculated.", "The remaining notes are on the crystal's structure and ground state.", "The gap in r²SCAN is typically 20 to 30% too narrow, by our tests."], "caution": "Some of these results are doubtful; see the notes after them.", "structure": {"cell": {"a": 3.93, "b": 11.183, "c": 8.36, "beta": 103.4}, "sites": [["K", "4e", 0.2435, 0.1642, 0.46], ["H", "4e", 0.3204, 0.6546, 0.6852], ["C", "4e", 0.3001, 0.6055, 0.4348], ["C", "4e", 0.4025, 0.5894, 0.6053], ["C", "4e", 0.4057, 0.5103, 0.3226], ["O", "4e", 0.1316, 0.6951, 0.367], ["O", "4e", 0.3172, 0.5278, 0.17]], "relaxed_in": "r²SCAN", "starting_structure": "a measured one from the Crystallography Open Database"}, "values": {"net_doping_per_cm3": [1e+18, 1e+19, 1e+20, 1e+21], "seebeck_coefficient_microvolt_per_K": {"300 K": [813, 614, 416, 215], "600 K": [821, 622, 423, 219], "900 K": [818, 620, 421, 216]}, "seebeck_coefficient_with_scattering_by_density_of_states_microvolt_per_K": {"300 K": [838, 639, 441, 242], "600 K": [835, 637, 438, 233], "900 K": [828, 629, 430, 225]}, "seebeck_coefficient_by_axis_microvolt_per_K": {"best conducting": {"300 K": [826, 628, 429, 227], "600 K": [825, 626, 427, 222], "900 K": [820, 622, 422, 217]}, "second": {"300 K": [768, 569, 370, 166], "600 K": [792, 594, 395, 191], "900 K": [800, 601, 402, 198]}, "third": {"300 K": [null, null, null, null], "600 K": [null, null, null, null], "900 K": [null, null, null, null]}}, "conductivity_over_relaxation_time_1e18_per_ohm_m_s": {"300 K": [0.001, 0.01, 0.1, 0.99], "600 K": [0.00076, 0.0076, 0.076, 0.73], "900 K": [0.00059, 0.0059, 0.059, 0.56]}, "conductivity_over_relaxation_time_by_axis_1e18_per_ohm_m_s": {"best conducting": {"300 K": [0.0023, 0.023, 0.23, 2.2], "600 K": [0.0018, 0.018, 0.18, 1.7], "900 K": [0.0014, 0.014, 0.14, 1.3]}, "second": {"300 K": [0.00064, 0.0064, 0.064, 0.55], "600 K": [0.00035, 0.0035, 0.034, 0.31], "900 K": [0.00024, 0.0024, 0.024, 0.22]}, "third": {"300 K": [null, null, null, null], "600 K": [null, null, null, null], "900 K": [null, null, null, null]}}, "fermi_level_below_the_valence_band_top_eV": {"300 K": [-0.2, -0.14, -0.08, -0.02], "600 K": [-0.43, -0.31, -0.19, -0.07], "900 K": [-0.67, -0.49, -0.31, -0.12]}, "conductivity_mass_in_electron_masses": {"300 K": [27, 27, 27, 28], "600 K": [37, 37, 37, 39], "900 K": [48, 48, 48, 51]}, "seebeck_mass_in_electron_masses": {"300 K": [12, 12, 12, 11], "600 K": [6.3, 6.3, 6.2, 5.6], "900 K": [4.1, 4.1, 4.1, 3.7]}, "highest_power_factor_over_relaxation_time_1e10_W_per_m_K2_s": {"300 K": 4.6, "600 K": 3.5, "900 K": 2.6}, "doping_at_that_power_factor_per_cm3": {"300 K": 1e+21, "600 K": 1e+21, "900 K": 1e+21}, "seebeck_coefficient_at_that_power_factor_microvolt_per_K": {"300 K": 215, "600 K": 219, "900 K": 216}, "gap_of_these_bands_eV": 2.75}, "ground_state": {"method": "r²SCAN", "program": "dft", "energy_above_hull_meV_per_atom": 223, "magnetic_order": "none"}, "notes_on_the_results": {"notes": ["The holes are so heavy that they may hop rather than move in bands, which the calculation assumes.", "The bands are r²SCAN's, corrected by a fit to HSE06's own levels at 37 k-points. Near the edges the fit misses a point that is left out of it by about 2 meV, on average.", "The bands have a gap of 2.75 eV, against a gap of 2.01 eV in r²SCAN with spin–orbit coupling.", "Within 0.3 eV of their top, the valence bands have maxima at a point near k = (0.16, 0, 0.42) (2 valleys) and at the zone-boundary point k = (0, 0.5, 0.5) (one valley, 0.01 eV lower). Here k is in the reciprocal axes of the conventional cell. Valleys with a barrier of under 15 meV between them count as one. Where two bands cross, the interpolation can make the crossing look like a valley.", "The sums count the calculated bands' states within 1.2 eV of the band edges, with BoltzTraP2's limit on the Fermi function's argument (fd._FD_XMAX) set to 60. For the second set, our script finds the mean squared velocity at each energy in bins of 0.005 meV, on up to eight randomly shifted k-meshes.", "BoltzTraP2 interpolated the bands from 154 k-points that symmetry leaves distinct, and misses further points near the edges by about 1 meV. The crystal's lattice planes lie up to 11.2 Å apart, so each k-point near a band edge was put on a line of 12 across the zone, at right angles to those planes. As a check, the sums were repeated with lines of half as many, and with a Fourier series that is smoother from one line to the next, each time with other random shifts. That changes the given tables of Seebeck coefficients and conductivities by 2% or less, with a coefficient's size taken as at least 86 μV/K and at most 500. Any that it changes by over 5%, or doesn't give, is null, as is an axis's coefficient wherever its conductivity is. So is any mass or power factor that rests on one, or itself changes by over 10%, or whose best doping isn't settled.", "The highest power factor is sought among the dopings of 10¹⁷ to 10²¹ per cm³ that give the coefficient the carriers' own sign, and leave the Fermi level within 0.5 eV of the gap. At 300, 600 and 900 K it is still rising at one of those limits."]}, "run_times": {"this_property": ["r²SCAN+SOC single point with band energies, 3 runs (28 atoms, 24 k-points): from 14 s (bands at 7 k-points) to 29 s (bands at 44 k-points) on 16 vCPUs (AMD EPYC), summing to 70 s.", "Gaussian-process model of a hybrid's correction to the bands, 3 runs: 1 s each on 4 vCPUs (Intel Xeon), summing to 3 s.", "HSE06+SOC single point with band energies, 2 runs (28 atoms, 12 k-points, light settings): 2.4 min (bands at 12 k-points) and 2.8 min (bands at 18 k-points) on 16 vCPUs (AMD EPYC).", "r²SCAN+SOC single point with band energies, 2 runs (28 atoms, 24 k-points, bands at 58 k-points): 57 to 84 s each on 16 vCPUs (Intel Xeon).", "BoltzTraP2, band interpolation and Boltzmann transport, 3 runs (28 atoms, 10 bands): from 12 s (88 irreducible k-points) to 17 s (154 irreducible k-points) on 4 vCPUs (AMD EPYC), summing to 44 s.", "BoltzTraP2, band interpolation and search for valleys (28 atoms, 10 bands, 44 irreducible k-points): 2 s on 4 vCPUs (AMD EPYC).", "Together these used 2.4 vCPU-hours."]}}